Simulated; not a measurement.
{"formula": "Sn3Te2Se", "space_group": "C2/c", "property": "band gap", "method": {"name": "HSE06, without phonons or spin–orbit coupling, but for the values that name the coupling", "program": "dft", "known_error": "In our tests HSE06 closed several narrow gaps, of up to 0.3 eV, and an optical one of 0.75 eV. A zero can also be false where the real crystal has a lower symmetry."}, "notes": ["The calculation keeps the crystal's symmetry, so it could miss a gap that needs orbitals or charges to order, or atoms to pair."], "caution": "The crystal's structure or ground state is in some doubt; see the notes after the results.", "structure": {"cell": {"a": 7.583, "b": 13.255, "c": 7.619, "beta": 109.68}, "sites": [["Sn", "4c", 0.25, 0.25, 0], ["Sn", "8f", 0.2346, 0.079, 0.5027], ["Te", "4e", 0, 0.2575, 0.25], ["Te", "4e", 0, 0.582, 0.25], ["Se", "4e", 0, 0.9101, 0.25]], "relaxed_in": "r²SCAN+rVV10", "starting_structure": "a calculated one from the Alexandria database"}, "values": {"band_gap_eV": 0.0, "band_gap_with_spin_orbit_eV": 0.0}, "ground_state": {"method": "r²SCAN+rVV10", "program": "dft", "energy_above_hull_meV_per_atom": 29, "band_gap_eV": 0.0, "band_gap_with_spin_orbit_eV": 0.0, "magnetic_order": "none"}, "notes_on_the_results": {"notes": ["The bands touch, cross or nearly do, so any gap is under 0.05 eV.", "The band edges aren't followed once the gap has closed, so how far the bands overlap or have crossed is unknown.", "When HSE06 is made self-consistent with spin–orbit coupling, any gap is still under 0.05 eV.", "The remaining notes are on the crystal's structure and ground state.", "Another structure of this formula, one from the Materials Project in space group P-3m1, lies 9 meV per atom below the crystal.", "The ground state's bands, in r²SCAN+rVV10, touch or overlap only slightly, and that functional can close a real gap."]}, "run_times": {"this_property": ["HSE06 single point with band energies (12 atoms, 36 k-points, bands at 5 k-points): 35 s on 16 vCPUs (AMD EPYC).", "HSE06+SOC single point with band energies (12 atoms, 36 k-points, bands at 1 k-point): 3.0 min on 32 vCPUs (AMD EPYC).", "Together these used 1.7 vCPU-hours."]}}